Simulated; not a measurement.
{"material": "amorphous Ga₀.₆Dy₀.₄O₁.₅ on GaN", "family": "amorphous insulators on GaN and silicon carbide", "design": {"channel": "GaN", "host": "Ga", "guest": "Dy", "share": 0.4, "nitrogen": 0}, "what": "one cell of amorphous Ga₀.₆Dy₀.₄O₁.₅", "formula": "Dy18Ga26O66", "method": "Quenched from the melt with the learned potential PET-MAD, which also gave the vibrations, and relaxed with its cell in r²SCAN (our DFT code). The gap with vibrations is from one snapshot, so its difference from the gap at rest is noisy. A gap is at Γ. It passes over one filled level for every 20 anions, and up to as many empty ones that are spread over fewer than ten atoms. The optical permittivity is from r²SCAN in VASP.", "check_against_measurements": {"summary": "Barriers for holes were compared with 18 photoemission values from three groups, mostly of simple oxides on GaN. A change of insulator within one group's values was 0.63 eV off, against 1.03 eV for predicting no change, but among the metal oxides alone it was hardly better than predicting no change. Barriers for electrons failed the same check (1.6 eV off, no better than no change), and oxynitrides, the interface's own dipole and the other properties are unchecked.", "properties": {"barrier for holes": {"bar": "missed, with an error in a change of 0.63 eV, where 0.5 was allowed and predicting no change gives 1.03", "least_change_taken_as_resolved": "0.65 eV"}}, "failed": {"barrier for electrons": "an error in a change of 1.63 eV, against a bar of 0.50 and 1.60 for predicting no change"}}, "known_limit": "Against 12 measured cases on GaN and SiC, ten of this method's conduction edges were within about 0.8 eV, as often high as low. MgO's was about 3 eV too low, and that of an oxide of Al and Ti 1.5 eV too high. So a change in the barrier for electrons between insulators was no better than predicting none. Where our DFT code holds a lanthanide's 4f shell in the core, it uses pslibrary's PAW files with an added f projector. That projector was set by agreement with VASP, so a repeat in VASP isn't wholly independent.", "caveats": ["The learned potential treated Dy as Y. DFT has Dy with its 4f shell in the core, so the edges leave out any 4f levels.", "By our own rule, a cell is partly crystallised if its cations' strongest Bragg peak is over half a perfect crystal's. Glassy ones have 0.15 to 0.4 of it, and some lie between.", "The hybrid's gaps of these glasses can miss those of real films by about 2 eV either way. Silica's is 9.9 eV against a measured 8.9 (Afanas'ev and Stesmans, 2000), and MgO's barriers on GaN are 2.3 eV for holes and 0.1 for electrons, against a measured 1.2 and 2.8 (Supardan and colleagues, 2019)."], "quench_ps": 15.0, "partly_crystallised": false, "density_g_cm3": 6.637, "optical_permittivity_zz": 3.63, "gap_ev": {"r2scan": 3.118, "hse06": 4.157, "dielectric_dependent_pbe0": 5.13, "dielectric_dependent_pbe0_with_vibrations": 4.95}, "cations": {"Dy": {"anions_around": 6.889, "median_bond_angstrom": 2.334}, "Ga": {"anions_around": 4.385, "median_bond_angstrom": 1.86}}, "largest_force_left_ev_angstrom": 0.031, "structure_from_learned_potential": {"lattice_angstrom": [[11.395, 0.0, 0.0], [0.0, 11.395, 0.0], [0.0, 0.0, 11.395]], "sites_fractional": [["Dy", 0.2456, 0.1695, 0.8007], ["O", 0.7674, 0.6582, 0.4622], ["O", 0.3524, 0.2247, 0.1597], ["Dy", 0.0497, 0.6612, 0.5887], ["O", 0.1153, 0.7436, 0.1614], ["O", 0.7144, 0.3673, 0.1307], ["O", 0.3562, 0.6874, 0.0444], ["Ga", 0.6137, 0.0931, 0.224], ["O", 0.5389, 0.982, 0.308], ["O", 0.7712, 0.0884, 0.1817], ["O", 0.2258, 0.1923, 0.6161], ["O", 0.6198, 0.2212, 0.324], ["O", 0.5373, 0.5449, 0.1828], ["O", 0.2293, 0.1495, 0.3552], ["Ga", 0.992, 0.7056, 0.2589], ["Dy", 0.2238, 0.5633, 0.1312], ["Ga", 0.143, 0.0394, 0.2766], ["O", 0.9311, 0.4979, 0.5504], ["Dy", 0.5834, 0.6726, 0.7945], ["Ga", 0.2773, 0.3119, 0.0224], ["O", 0.9565, 0.2847, 0.7018], ["Dy", 0.3173, 0.4754, 0.5231], ["Ga", 0.9515, 0.1322, 0.7489], ["O", 0.7744, 0.7328, 0.7934], ["Ga", 0.6323, 0.6192, 0.5405], ["O", 0.1772, 0.3428, 0.8874], ["O", 0.7291, 0.4187, 0.3875], ["O", 0.5126, 0.5499, 0.4572], ["O", 0.61, 0.6869, 0.9969], ["Ga", 0.856, 0.5141, 0.4066], ["Ga", 0.0949, 0.8835, 0.8177], ["O", 0.5024, 0.9116, 0.0824], ["O", 0.2968, 0.5965, 0.3049], ["O", 0.6019, 0.8834, 0.838], ["Dy", 0.7655, 0.8602, 0.6546], ["Dy", 0.8054, 0.2725, 0.2725], ["O", 0.3771, 0.0288, 0.8435], ["Ga", 0.1759, 0.0968, 0.5037], ["O", 0.241, 0.96, 0.1761], ["O", 0.0143, 0.1353, 0.5113], ["O", 0.0093, 0.981, 0.0582], ["Ga", 0.132, 0.4692, 0.8055], ["Dy", 0.7402, 0.2224, 0.9845], ["O", 0.4999, 0.5184, 0.878], ["O", 0.1585, 0.4748, 0.6482], ["Dy", 0.9438, 0.9669, 0.4564], ["Ga", 0.4711, 0.5748, 0.025], ["Ga", 0.842, 0.7815, 0.9294], ["Ga", 0.3068, 0.7793, 0.6498], ["O", 0.393, 0.2521, 0.9127], ["Dy", 0.5298, 0.3503, 0.7951], ["O", 0.7776, 0.8942, 0.0281], ["O", 0.1954, 0.3763, 0.4227], ["Ga", 0.2846, 0.7216, 0.9028], ["Ga", 0.0034, 0.6068, 0.9556], ["Dy", 0.3797, 0.0725, 0.0434], ["O", 0.9763, 0.5238, 0.8173], ["Ga", 0.2743, 0.2981, 0.3005], ["O", 0.2145, 0.867, 0.9361], ["O", 0.37, 0.4449, 0.0715], ["O", 0.9835, 0.0573, 0.2749], ["O", 0.7165, 0.3649, 0.8675], ["O", 0.8298, 0.0486, 0.6758], ["O", 0.9462, 0.2574, 0.1102], ["O", 0.5648, 0.1582, 0.0836], ["O", 0.6218, 0.1487, 0.8282], ["O", 0.4447, 0.3701, 0.6242], ["O", 0.5842, 0.0253, 0.6356], ["O", 0.0004, 0.7833, 0.9043], ["O", 0.8574, 0.6465, 0.0163], ["O", 0.9578, 0.3826, 0.3298], ["O", 0.9404, 0.8255, 0.5905], ["Ga", 0.5247, 0.0171, 0.7929], ["O", 0.0347, 0.5229, 0.0976], ["Ga", 0.5288, 0.8426, 0.2241], ["Ga", 0.4568, 0.5999, 0.3131], ["Ga", 0.8813, 0.9704, 0.1622], ["O", 0.6576, 0.5308, 0.6717], ["O", 0.1567, 0.7823, 0.7117], ["Ga", 0.6221, 0.8518, 0.9952], ["Ga", 0.0255, 0.1454, 0.0157], ["O", 0.6648, 0.7535, 0.23], ["O", 0.4494, 0.7664, 0.34], ["O", 0.3876, 0.7294, 0.7793], ["O", 0.1742, 0.5981, 0.9149], ["O", 0.868, 0.6041, 0.267], ["O", 0.7404, 0.9074, 0.4552], ["O", 0.896, 0.8435, 0.275], ["Dy", 0.5749, 0.3468, 0.4774], ["Dy", 0.2488, 0.7782, 0.3848], ["O", 0.2603, 0.6661, 0.541], ["O", 0.905, 0.1472, 0.9064], ["Ga", 0.7624, 0.7803, 0.3544], ["O", 0.5909, 0.7635, 0.6052], ["Dy", 0.05, 0.3323, 0.5331], ["O", 0.3489, 0.8884, 0.5418], ["Dy", 0.5282, 0.9119, 0.4904], ["Dy", 0.7278, 0.5757, 0.133], ["Ga", 0.0235, 0.3834, 0.1788], ["Dy", 0.8234, 0.4274, 0.7239], ["O", 0.1863, 0.1485, 0.0004], ["O", 0.6923, 0.2856, 0.6229], ["O", 0.1438, 0.9492, 0.424], ["O", 0.0671, 0.6969, 0.4002], ["Dy", 0.5124, 0.3367, 0.1777], ["O", 0.4196, 0.367, 0.3478], ["O", 0.0834, 0.0377, 0.7761], ["Ga", 0.6961, 0.1401, 0.6797], ["Ga", 0.138, 0.8803, 0.0773], ["O", 0.1828, 0.3631, 0.1724]]}, "structure_after_r2scan": {"lattice_angstrom": [[11.601, 0.189, 0.043], [0.189, 11.175, 0.032], [0.043, 0.032, 11.185]], "sites_fractional": [["Dy", 0.2504, 0.1633, 0.8036], ["O", 0.7683, 0.6668, 0.4772], ["O", 0.3537, 0.2207, 0.1688], ["Dy", 0.0566, 0.6583, 0.578], ["O", 0.126, 0.7481, 0.1648], ["O", 0.7142, 0.3652, 0.1329], ["O", 0.3542, 0.688, 0.0388], ["Ga", 0.6233, 0.0934, 0.2278], ["O", 0.5396, 0.9888, 0.3124], ["O", 0.7751, 0.0899, 0.174], ["O", 0.2229, 0.2012, 0.6185], ["O", 0.6302, 0.2215, 0.3298], ["O", 0.5357, 0.5433, 0.1808], ["O", 0.2173, 0.1512, 0.373], ["Ga", 0.9923, 0.6834, 0.2394], ["Dy", 0.2277, 0.5614, 0.1273], ["Ga", 0.1344, 0.0457, 0.289], ["O", 0.9386, 0.5, 0.555], ["Dy", 0.5733, 0.6723, 0.7879], ["Ga", 0.2784, 0.3089, 0.0243], ["O", 0.9496, 0.2919, 0.6952], ["Dy", 0.3208, 0.4827, 0.5164], ["Ga", 0.96, 0.1309, 0.7254], ["O", 0.7699, 0.7121, 0.7821], ["Ga", 0.6284, 0.6209, 0.533], ["O", 0.1819, 0.3408, 0.8864], ["O", 0.7343, 0.4208, 0.3949], ["O", 0.5129, 0.5517, 0.451], ["O", 0.6083, 0.679, 0.9937], ["Ga", 0.8581, 0.5146, 0.4153], ["Ga", 0.0856, 0.8818, 0.8201], ["O", 0.5022, 0.9079, 0.0825], ["O", 0.3037, 0.5915, 0.299], ["O", 0.6038, 0.8756, 0.8329], ["Dy", 0.7613, 0.8477, 0.6403], ["Dy", 0.8102, 0.2718, 0.2741], ["O", 0.3848, 0.0226, 0.8464], ["Ga", 0.1944, 0.0698, 0.5274], ["O", 0.2375, 0.9599, 0.1912], ["O", 0.0266, 0.1179, 0.5484], ["O", 0.012, 0.9868, 0.0611], ["Ga", 0.1345, 0.4705, 0.8039], ["Dy", 0.7454, 0.2198, 0.9825], ["O", 0.4909, 0.5186, 0.8711], ["O", 0.1645, 0.4819, 0.645], ["Dy", 0.9409, 0.9692, 0.467], ["Ga", 0.4704, 0.5729, 0.0226], ["Ga", 0.8321, 0.7714, 0.9184], ["Ga", 0.2935, 0.7982, 0.6421], ["O", 0.3953, 0.2451, 0.9167], ["Dy", 0.5345, 0.3481, 0.7911], ["O", 0.7725, 0.8882, 0.0203], ["O", 0.1974, 0.3901, 0.4165], ["Ga", 0.2815, 0.7214, 0.895], ["Ga", 0.0043, 0.611, 0.9583], ["Dy", 0.3878, 0.0725, 0.0459], ["O", 0.98, 0.5175, 0.8253], ["Ga", 0.2773, 0.2938, 0.3067], ["O", 0.2073, 0.8672, 0.9339], ["O", 0.3732, 0.4406, 0.0713], ["O", 0.976, 0.0679, 0.2863], ["O", 0.7151, 0.3703, 0.87], ["O", 0.833, 0.0396, 0.6663], ["O", 0.9509, 0.2661, 0.1057], ["O", 0.5664, 0.1572, 0.0867], ["O", 0.6283, 0.1434, 0.8327], ["O", 0.444, 0.3732, 0.6233], ["O", 0.5865, 0.0283, 0.6331], ["O", 0.9898, 0.7817, 0.9026], ["O", 0.8544, 0.6383, 0.015], ["O", 0.9605, 0.3771, 0.3365], ["O", 0.9402, 0.8179, 0.5896], ["Ga", 0.53, 0.0171, 0.794], ["O", 0.0326, 0.5437, 0.1234], ["Ga", 0.5289, 0.8475, 0.2303], ["Ga", 0.4577, 0.6106, 0.3092], ["Ga", 0.8893, 0.9729, 0.1667], ["O", 0.6482, 0.5273, 0.6656], ["O", 0.1517, 0.7791, 0.7128], ["Ga", 0.6222, 0.8462, 0.9945], ["Ga", 0.0281, 0.1513, 0.0048], ["O", 0.6579, 0.7484, 0.2385], ["O", 0.4351, 0.7782, 0.3405], ["O", 0.3808, 0.7352, 0.7673], ["O", 0.1725, 0.5977, 0.9182], ["O", 0.8545, 0.6081, 0.2741], ["O", 0.7475, 0.9117, 0.4454], ["O", 0.9025, 0.8357, 0.2625], ["Dy", 0.5784, 0.3491, 0.4806], ["Dy", 0.23, 0.7756, 0.3497], ["O", 0.2639, 0.6872, 0.5256], ["O", 0.9097, 0.1506, 0.8948], ["Ga", 0.772, 0.7767, 0.3481], ["O", 0.5776, 0.7688, 0.5951], ["Dy", 0.0652, 0.3247, 0.5351], ["O", 0.3273, 0.9433, 0.5657], ["Dy", 0.5079, 0.9237, 0.4955], ["Dy", 0.7239, 0.5701, 0.1331], ["Ga", 0.0277, 0.3843, 0.1856], ["Dy", 0.8247, 0.439, 0.7281], ["O", 0.1884, 0.1447, 0.0039], ["O", 0.6865, 0.2859, 0.6313], ["O", 0.1351, 0.9384, 0.4266], ["O", 0.067, 0.6766, 0.3848], ["Dy", 0.5117, 0.3335, 0.1811], ["O", 0.4211, 0.3573, 0.3555], ["O", 0.0898, 0.0384, 0.7779], ["Ga", 0.7022, 0.1354, 0.6807], ["Ga", 0.1437, 0.8892, 0.0811], ["O", 0.1834, 0.3633, 0.1678]]}, "run_times": ["r²SCAN and HSE06 on the channel's crystal in our DFT code (4 atoms): 11 s on 16 vCPUs (Intel Xeon).", "melt, quench and vibrations of the glass with PET-MAD, 6 runs (110 atoms): 1,735 to 2,980 s each on 4 vCPUs (AMD EPYC).", "r²SCAN relaxation of the glass in our DFT code, 6 runs (110 atoms): 299 to 1,157 s each on 16 vCPUs (Intel Xeon).", "levels of the glass in our DFT code, once with HSE06 and twice with dielectric-dependent PBE0, 6 runs (110 atoms): 525 to 899 s each on 16 vCPUs (Intel Xeon).", "melt and quench of the insulator on the channel with PET-MAD, 10 runs (297 atoms): 724 to 2,977 s each on 16 vCPUs (AMD EPYC, Intel Xeon).", "r²SCAN relaxation of the stack in our DFT code, 10 runs (387 atoms): 393 to 1,155 s each on 16 vCPUs (Intel Xeon)."]}